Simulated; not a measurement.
{"formula": "Ga3Sn5", "space_group": "Cmmm", "property": "electric field gradients and quadrupole couplings", "method": {"name": "r²SCAN", "program": "dft", "known_error": "In our tests on 74 crystals, 83 quadrupole couplings of various elements lay typically 10% from the measured ones, and within 25% four times in five, though small ones can be far off."}, "notes": ["The gradients are for atoms at rest. Vzz is the tensor's principal value of largest size. A coupling is the size of eQVzz/h, for the isotope's tabulated quadrupole moment Q (Stone, IAEA, INDC(NDS)-0833, 2021). A site's number counts its element's sites in the structure's order.", "Spin–orbit coupling is left out, which can move the gradients at and beside Sn. In our tests it moved some heavy elements' by next to nothing, and Bi's in Bi₂Se₃ by over half.", "The remaining notes are on the crystal's structure and ground state.", "r²SCAN puts grey tin, the reference for Sn, about 0.1 eV per atom too far below white tin, the metal (against the real difference in Mehl et al., arXiv:2010.07168). So a metal's formation energy can be about 0.1 eV too high for each Sn atom, as our fit to measured intermetallics also finds, with a wide scatter. That changes its energy above the hull only where elemental Sn is a competing phase."], "caution": "Some of these results are doubtful; see the notes after them.", "structure": {"cell": {"a": 8.979, "b": 10.255, "c": 4.198}, "sites": [["Ga", "2a", 0, 0, 0], ["Ga", "4j", 0, 0.2492, 0.5], ["Sn", "2b", 0.5, 0, 0], ["Sn", "4e", 0.25, 0.25, 0], ["Sn", "4h", 0.2275, 0, 0.5]], "relaxed_in": "r²SCAN", "starting_structure": "a calculated one from the Open Quantum Materials Database"}, "values": {"sites": {"Ga1": {"Vzz_1e21_V_per_m2": 5.54, "asymmetry": 0.23, "Vzz_axis": "along b", "isotope": "69Ga", "quadrupole_coupling_size_MHz": 22.9, "highest_NQR_line_MHz": 11.6}, "Ga2": {"Vzz_1e21_V_per_m2": 3.04, "asymmetry": 0.03, "Vzz_axis": "along b", "isotope": "69Ga", "quadrupole_coupling_size_MHz": 12.6, "highest_NQR_line_MHz": 6.28}, "Sn1": {"Vzz_1e21_V_per_m2": 3.8, "asymmetry": 0.23}, "Sn2": {"Vzz_1e21_V_per_m2": 4.46, "asymmetry": 0.23}, "Sn3": {"Vzz_1e21_V_per_m2": 4.87, "asymmetry": 0.63}}}, "ground_state": {"method": "r²SCAN", "program": "dft", "energy_above_hull_meV_per_atom": 227, "magnetic_order": "none"}, "notes_on_the_results": {"notes": ["By Löwdin's projections, Ga1's p orbital along the axis of Vzz holds 0.52 electrons, and the two across it 0.64 each on average; Ga2's p orbital along the axis of Vzz holds 0.53 electrons, and the two across it 0.60 each on average. These counts move charge from anions to cations, so they compare only between sites with like neighbours, and to about 0.03 electron. In our tests an imbalance of under 0.2 electron followed the gradient poorly.", "At Sn1, Sn2 and Sn3, a coarser mesh of k-points may change the gradient by up to a quarter, or by 0.04 × 10²¹ V/m² where it is small."]}, "run_times": {"this_property": ["r²SCAN single point with electric field gradients, 2 runs (8 atoms): 10 s (980 k-points) and 16 s (2,000 k-points) on 16 vCPUs (Intel Xeon).", "r²SCAN single point (8 atoms, 480 k-points): 37 s on 4 vCPUs (Intel Xeon).", "Together these used 9.4 vCPU-minutes."]}}